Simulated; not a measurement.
{"formula": "Mn2CoGa", "space_group": "Imm2", "property": "magnetocrystalline anisotropy and orbital moments", "method": {"name": "r²SCAN with spin–orbit coupling, in the projected form, by second variation, summed by tetrahedra", "program": "dft", "known_error": "On 20 ferromagnetic metals in our tests, given their measured structures and orders, it had the measured easy direction for 16 and the anisotropy constant within a factor of two for 10, but another order can reverse its sign. r²SCAN has no unique form for spins that can tilt. On 60 random magnets with small cells, in the DFT code but with smearing, older PAW data and coarser k-meshes, the spin–orbit part in its multicollinear form, which we trust less, differed from the projected form's by a median of 21%, and had the other sign for 6. In the projected form, second variation came within 10% of self-consistent runs for 56 of the 58 of those that had both."}, "notes": ["The remaining notes are on the crystal's structure and ground state.", "r²SCAN can give a metal moments that are too large, or that the real one lacks, and can choose the wrong order.", "r²SCAN's large moments on Mn made several metals' volumes over 5% too large in our tests."], "values": {"anisotropy_constant_MJ_per_m3": 0.19, "anisotropy_energy_meV_per_magnetic_atom": 0.021, "easy_axis": "a", "hard_axis": "c", "direction_is_clear_of_the_k_point_error": true, "orbital_moments_μB": {"spins along a": {"Mn1": 0.011, "Mn2": 0.009, "Co": 0.06}, "spins along b": {"Mn1": 0.008, "Mn2": 0.014, "Co": 0.055}}}, "structure": {"cell": {"a": 3.131, "b": 4.134, "c": 8.096}, "sites": [["Mn", "2a", 0, 0, 0], ["Mn", "2b", 0, 0.5, 0.2465], ["Co", "2a", 0, 0, 0.5008], ["Ga", "2b", 0, 0.5, 0.759]], "relaxed_in": "r²SCAN", "starting_structure": "a calculated one from the Materials Project"}, "ground_state": {"method": "r²SCAN", "program": "dft", "energy_above_hull_meV_per_atom": null, "magnetic_order": "antiferromagnetic"}, "notes_on_the_results": {"notes": ["In the calculated order, spins are parallel out to 2.53 Å, and opposed in all of the Mn1–Mn2 pairs at 2.58 Å and in none of the Co–Mn1 pairs at 2.59 Å. An element's sites are numbered as they come in the structure. The real crystal's pattern can be another.", "Spin–orbit coupling is added to the collinear state by second variation. In r²SCAN the spin moments within atomic spheres are Mn1 ±3.53, Mn2 ±3.50, Co ±1.71, Ga ±0.04 μB. The magnetic atoms are taken to be those of Mn1, Mn2 and Co.", "The easiest direction is a. Spins along b cost 0.0212 meV per magnetic atom more, and along c, the hardest, 0.1050. The barrier between the first two is K = 0.194 MJ/m³, to within about 0.016 from the k-points and how they are summed.", "In meV per magnetic atom, the energy along b less that along a is made of +0.0333 from spin–orbit coupling in second variation with smearing, +0.0018 from removing the smearing and −0.0140 from the dipolar fields between the atoms (without a sample's shape). Half the change in each element's spin–orbit energy is Mn +0.0115, Co +0.0262, Ga −0.0049. That splits what two elements cause together equally between them, and would add up to the first part if second order were exact.", "Orbital moments are means over a site's atoms, projected on orthogonalised (Löwdin) atomic orbitals, in second variation, and positive where parallel to the atom's spin.", "The dipolar part is summed over the spin density of the run without spin–orbit coupling. It leaves out each atom's field on itself, taking an atom to be all the points that lie nearest to it. With touching spheres as the atoms, it would be −0.0157 meV per magnetic atom, in place of −0.0140.", "In its projected form, r²SCAN sees the spin density only along the direction that is being tested, so a tilt of the spins away from that direction has no exchange field.", "The finest k-mesh has 3,920 points. The directions' energies are summed on it by tetrahedra, which have no smearing but converge more slowly with the k-mesh. The density, the spin and orbital moments and the elements' shares have a Gaussian smearing of 0.1 eV. The PAW data and the cutoff, of 561 eV, are the defaults of the DFT code.", "The anisotropy is for 0 K, and includes the dipolar energy. We haven't tested the orbital moments against measurements. The anisotropy belongs to the distorted crystal, and can be quite different in space group F-43m, with which the relaxation began.", "The remaining notes are on the crystal's structure and ground state.", "The crystal's relaxation began in space group F-43m with 4 atoms in the primitive cell, and didn't keep that symmetry."]}, "run_times": {"this_property": ["r²SCAN single point (8 atoms, 490 k-points, spin-polarised): 33 s on 4 vCPUs (Intel Xeon).", "NumPy and SciPy, dipolar sum over the spin density: 4 s on 4 vCPUs (Intel Xeon).", "r²SCAN single point with force-theorem magnetic anisotropy, continued from the converged state (8 atoms, 490 k-points, 3,920-point k-mesh for the non-self-consistent bands, spin-polarised): 9.6 min on 4 vCPUs (Intel Xeon).", "Together these used 41 vCPU-minutes."]}}